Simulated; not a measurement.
{"formula": "Zn0.938Pt0.062O", "space_group": "P6_3mc", "property": "random alloy", "of": {"alloy": "Zn1-xPtxO", "x": 0.062}, "method": {"name": "r²SCAN on a special quasirandom cell of 64 atoms, at 0 K and without the entropy of mixing; the gap is HSE06's without spin–orbit coupling, from that cell's highest filled level to its lowest empty one", "program": "The DFT code, and icet 4.0 for the arrangement", "known_error": "In our tests on nine compounds of Pd, Pt or Ir without moments, none an oxide, fluoride or chloride, HSE06 missed the measured gap by 0.3 eV on average, either way."}, "notes": ["The gap is that of one small arrangement, whose outermost levels may lie on a few atoms, so it can differ in a larger cell.", "In our tests two codes' mixing energies differed by up to 1.3 meV per atom, which here would be 0.04 eV in the interaction parameter.", "Spin–orbit coupling is left out, which may narrow the gap.", "The cell holds only 2 Pt atoms, so it is a rough stand-in for a random alloy.", "The distances are means over each shared site's 4 nearest atoms in the structure that is given, and leave out any bond that the cell has formed since.", "The formation energy is relative to fcc Pt, hcp Zn and O₂ molecules."], "caution": "Some of these results are doubtful; see the notes after them.", "structure": {"cell": {"a": 3.223, "c": 5.278}, "sites": [[{"Zn": 0.938, "Pt": 0.062}, "2b", "1/3", "2/3", 0], ["O", "2b", "1/3", "2/3", 0.374]], "relaxed_in": "r²SCAN", "starting_structure": "one between the relaxed ZnO and PtO, both begun in the structure of ZnO, which is a measured one from the Crystallography Open Database"}, "values": {"band_gap_eV": 1.51, "mixing_energy_meV_per_atom": 20.5, "interaction_parameter_eV_per_shared_site": 0.699, "formation_energy_eV_per_atom": -1.501, "density_g_per_cm3": 6.26, "volume_Å3_per_atom": 11.87, "volume_above_vegards_law_percent": -0.1, "mean_lengths_of_the_given_structures_bonds_Å": {"Zn–O": 1.98, "Pt–O": 2.11}}, "ground_state": {"method": "r²SCAN", "program": "dft", "energy_above_hull_meV_per_atom": 66}, "notes_on_the_results": {"notes": ["The cell didn't keep the structure that is given, since its atoms moved up to 1.2 Å from their sites, so its values are those of a distorted form.", "PtO keeps this space group, but differs much from ZnO in its atoms' places or its cell's shape, and the mixing energy and Vegard's law are taken from that form.", "By a learned potential, PtO would distort in this structure and gain 281 meV per atom. Its energy and volume leave that out, while the alloy's cell was free to distort, so the mixing energy may be too low, and the departure from Vegard's law may be the distortion's.", "Among measured and predicted phases the hull is of ZnO (P6_3mc), ZnPt3O6 (Cmmm) and Pt, and lies 46 meV per atom below those end members.", "Neither end member was found to have moments, and the cell was calculated without spin. Another cell, which was started with parallel spins on Pt, gave a mixing energy of 20.5 meV per atom, at x = 0.0625.", "Two Pt atoms in the cell lie only 2.39 Å apart, against 2.89 for the nearest two of Zn, so its values may be those of bonded pairs.", "The structure is the supercell's average, in ZnO's symmetry, and the atoms lie up to 1.19 Å from its sites. A learned potential took the relaxation's first steps, and DFT finished it."]}, "run_times": {"this_property": ["r²SCAN single point, 2 runs (4 atoms): 5 s (1,008 k-points) and 6 s (245 k-points, spin-polarised) on 4 vCPUs (Intel Xeon).", "r²SCAN relaxation (4 atoms, 245 k-points, 4 steps): 5 s on 4 vCPUs (Intel Xeon).", "r²SCAN single point with band energies, 2 runs (4 atoms, 245 k-points): 4 s (bands at 3 k-points) and 6 s (bands at 125 k-points) on 4 vCPUs (Intel Xeon).", "The learned potential PET-MAD, first guess at the structure, which DFT may not use (4 atoms): 17 s on 4 vCPUs (AMD EPYC).", "r²SCAN single point, 10 runs: from 5 s (4 atoms, 400 k-points, spin-polarised, light settings) to 11 s (8 atoms, 200 k-points, spin-polarised, light settings) on 4 vCPUs (AMD EPYC), summing to 74 s.", "r²SCAN single point, 2 runs (64 atoms, 6×6×6 k-mesh): 4.7 min and 9.5 min (spin-polarised) on 16 vCPUs (AMD EPYC).", "r²SCAN relaxation, 3 runs (4 atoms): from 8 s (400 k-points, 4 steps) to 11 s (320 k-points, 10 steps) on 4 vCPUs (AMD EPYC), summing to 29 s.", "r²SCAN relaxation, 3 runs: from 14 s (4 atoms, 5,290 k-points, 6 steps) to 4.0 min (64 atoms, 4×4×4 k-mesh, spin-polarised, 3 steps) on 16 vCPUs (AMD EPYC), summing to 6.5 min.", "r²SCAN single point with band energies (4 atoms, 1,176 k-points, bands at 356 k-points): 13 s on 4 vCPUs (AMD EPYC).", "r²SCAN single point with band energies, 2 runs (64 atoms, 36 k-points): 1.9 min (bands at 60 k-points) and 3.2 min (bands at 125 k-points) on 16 vCPUs (AMD EPYC).", "The learned potential PET-OMat, relaxations of the shaken end members, with the choice of their supercell (64 atoms): 3.1 min on 4 vCPUs (AMD EPYC).", "icet and the learned potential PET-OMat, search for a special quasirandom structure, and its relaxation to start DFT from (64 atoms): 54 s on 4 vCPUs (AMD EPYC).", "r²SCAN relaxation, unconverged, 3 runs (64 atoms, 4×4×4 k-mesh, 6 steps): from 4.2 min to 9.0 min (spin-polarised) on 16 vCPUs (AMD EPYC), summing to 18 min.", "HSE06 single point with band energies (64 atoms, 12 k-points, bands at 5 k-points): 2.3 min on 32 vCPUs (AMD EPYC).", "Together these used 13 vCPU-hours.", "Its runs, timed or not, include those on its pure end members."]}}